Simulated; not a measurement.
{"formula": "BaCu2Sb2", "space_group": "I4/mmm", "property": "pair of antisites", "of": {"defect": "Cu and Sb on each other's sites", "charge": 0}, "method": {"name": "r²SCAN supercell, relaxed in a fixed cell", "program": "dft", "known_error": "It wasn't checked against measurement; in our tests larger cells changed it by up to 0.52 eV, and may change it by more where the two atoms aren't neighbours or leave their sites."}, "notes": ["Two nearby atoms of unlike elements, from among Ba, Cu and Sb, were exchanged in a supercell of 60 atoms that repeats every 9.3 Å, and all atoms were relaxed in the fixed cell.", "An element's sites are numbered in the order in which the structure lists them.", "The values leave out spin–orbit coupling."], "caution": "The crystal's structure or ground state is in some doubt; see the notes after the results.", "structure": {"cell": {"a": 4.67, "c": 32.666}, "sites": [["Ba", "2a", 0, 0, 0], ["Ba", "4e", 0, 0, 0.3349], ["Cu", "4e", 0, 0, 0.2074], ["Cu", "8g", 0, 0.5, 0.0843], ["Sb", "4d", 0, 0.5, 0.25], ["Sb", "4e", 0, 0, 0.1259], ["Sb", "4e", 0, 0, 0.4549]], "relaxed_in": "r²SCAN", "starting_structure": "a calculated one from the Materials Cloud three-dimensional crystals database, as copied in the data set Massive Atomic Diversity"}, "values": {"energy_to_exchange_two_nearby_atoms_eV": 1.65}, "ground_state": {"method": "r²SCAN", "program": "dft", "energy_above_hull_meV_per_atom": 9, "magnetic_order": "none"}, "notes_on_the_results": {"notes": ["The cheapest pair that stays exchanged is Cu2–Sb3 (2.66 Å), whose exchange takes 1.65 eV.", "The mean distance to the atoms that were nearest to each site goes from 2.68 to 3.03 Å with Sb on Cu2's site (3 Sb and 1 Cu, which end at 2.47 to 3.57 Å) and from 2.72 to 2.53 Å with Cu on Sb3's site (2 Sb and 3 Cu, which end at 2.38 to 2.68 Å). Those atoms are each site's nearest before the swap, and needn't be so afterwards. The distances that shorten by 0.4 Å or more, to under 3.6 Å, are 1 Cu–Sb from 2.95 to 2.50 Å, 2 Cu–Sb from 3.30 to 2.70 Å, 2 Cu–Cu from 3.30 to 2.70 Å, 2 Cu–Cu from 3.30 to 2.88 Å and 1 Cu–Sb from 4.67 to 3.54 Å. One Sb atom moves by 0.8 Å.", "The swap is set against the supercell relaxed without it, which lies 0.16 eV under the undistorted crystal. One Ba lies 8.3 Å away, about as far as the supercell reaches, yet its bond to one Cu, which is 4.8 Å from the defect, goes from 3.51 to 3.39 Å. So the distortion may be that of the defect and its copies together, and a lone one's may differ. A learned potential (PET-OMat) finds the crystal itself ready to distort, as DFT does, so DFT started from the undistorted crystal. Other minima weren't looked for, and one may be lower. Also relaxed: Cu1–Sb1 (2.72 Å), 0.13 eV higher; Cu2–Sb1 (5.41 Å), 0.89 eV higher; Cu1–Sb3 (6.24 Å), 1.29 eV higher; Ba2–Sb1 (3.63 Å), 1.98 eV higher; Cu2–Sb2 (5.40 Å), 2.01 eV higher; Ba1–Cu2 (5.90 Å), 2.12 eV higher; Cu1–Sb2 (5.38 Å), 2.26 eV higher; Ba2–Cu2 (5.85 Å), 2.35 eV higher; Ba1–Sb3 (3.62 Å), 2.93 eV higher; Ba2–Sb3 (3.92 Å), 3.12 eV higher; Ba2–Sb2 (3.54 Å), 3.23 eV higher; Ba1–Sb2 (4.11 Å), 3.77 eV higher; and 2 more. Part of that comparison is only on the relaxation's coarser k-points. Ba1–Cu2 (3.61 Å), Cu1–Sb2 (2.66 Å), Ba2–Cu2 (3.52 Å), Cu2–Sb2 (2.70 Å) and Ba2–Cu1 (3.58 Å) don't count, since on relaxing one of the two atoms goes back to its own site. But the exchange of Ba1–Cu2 (3.61 Å) then leaves another defect, with an atom of Cu 1.5 Å from the nearest Cu site. That takes only about 1.1 eV, on the relaxation's k-points and with no further check, so the crystal may disorder more easily than its swap suggests.", "The remaining notes are on the crystal's structure and ground state.", "The crystal lies 9 meV per atom above another structure of this formula, one built by analogy with a form of BaNi₂As₂, in space group C2/m.", "Another structure of this formula, one from the Materials Project in space group P4/nmm, lies 6 meV per atom below the crystal."]}, "run_times": {"this_property": ["The learned potential PET-OMat, relaxations of a supercell with an antisite pair, 2 runs (60 atoms): 54 s (5 defect positions) and 75 s (15 defect positions) on 16 vCPUs (AMD EPYC).", "r²SCAN relaxation in a fixed cell, 22 runs (60 atoms, 12 k-points): from 68 s (6 steps) to 6.1 min (22 steps) on 16 vCPUs (AMD EPYC), summing to 74 min.", "r²SCAN single point, 47 runs: from 58 s (15 atoms, 432 k-points) to 7.2 min (60 atoms, 108 k-points) on 16 vCPUs (AMD EPYC), summing to 2.0 h.", "r²SCAN single point (15 atoms, 48 k-points): 18 s on 4 vCPUs (AMD EPYC).", "Together these used 52 vCPU-hours.", "Its runs, timed or not, include those on the perfect crystal."]}}